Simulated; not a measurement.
{"formula": "Sr3WN4", "space_group": "Pmn2_1", "property": "relaxed structure and formation energy", "method": {"name": "r²SCAN", "program": "dft", "known_error": "On compounds other than oxides and halides in our tests, it missed measured formation enthalpies by 0.06 eV per atom and volumes by 1.6% on average. Its competing phases and elements may have used any of our builds. Put on one zero, their energies agreed within 0.13 meV per atom in nine of ten, but about one magnetic run in fifty ended in another state."}, "notes": ["The values with spin–orbit coupling rest on a further run, with no atom moved. All the others leave it out.", "The hull is built from a list of measured and predicted phases of these elements, in the same method. Most of those were relaxed by a learned potential and then loosely by DFT, which in a few left the potential's cell as it was.", "In our tests the cohesive energies of 22 transition metals missed by 0.4 eV per atom on average, and a compound carries its elements' errors in proportion.", "A label such as Sr1 counts that element's sites, in the structure's order.", "The formation energy is relative to fcc Sr (ferromagnetic in r²SCAN, unlike the real metal; the moments lower that metal by about 8 meV per Sr atom), bcc W and N₂ molecules.", "The gap in r²SCAN is typically 20 to 30% too narrow, by our tests."], "caution": "Some of these results are doubtful; see the notes after them.", "values": {"formation_energy_eV_per_atom": -1.135, "energy_above_hull_meV_per_atom": 49, "cohesive_energy_eV_per_atom": 5.2, "band_gap_eV": 2.47, "gap_is_direct": false, "least_direct_gap_eV": 2.62, "density_g_per_cm3": 5.38, "volume_Å3_per_atom": 19.4, "magnetic_order": "none", "formation_energy_with_spin_orbit_eV_per_atom": -1.128, "band_gap_with_spin_orbit_eV": 2.47, "least_direct_gap_with_spin_orbit_eV": 2.61, "dimensions_of_bonding": 3, "is_polar": true, "nearest_neighbours_Å": {"W–N": 1.85, "Sr–N": 2.4}, "neighbours": {"Sr1": "5 N (4 at 2.40 to 2.63 and 1 at 3.13 Å) [distorted SrN₅ trigonal bipyramid]", "Sr2": "5 N (4 at 2.40 to 2.58 and 1 at 3.18 Å)", "W": "4 N (1 at 1.85, 1 at 1.89 and 2 at 1.90 Å) [WN₄ tetrahedron, angles 104 to 115°]", "N1": "1 W at 1.89 Å and 4 Sr (2 at 2.54, 1 at 2.61 and 1 at 3.13 Å)", "N2": "1 W at 1.85 Å and 3 Sr at 2.40 Å", "N3": "1 W at 1.90 Å and 4 Sr (3 at 2.56 to 2.63 and 1 at 3.18 Å)"}, "shortest_distances_of_other_pairs_Å": {"Sr–W": 3.46, "Sr–Sr": 3.65}, "lowest_mixture_of_other_formulas": [{"formula": "Sr5W2N7", "space_group": "P-1", "share_of_atoms": 0.875, "formation_energy_eV_per_atom": -1.16, "structure_is_by_analogy": true}, {"formula": "SrN", "space_group": "C2/m", "share_of_atoms": 0.125, "formation_energy_eV_per_atom": -0.679, "structure_is_from": "the Materials Project"}], "energy_above_that_mixture_meV_per_atom": -35}, "structure": {"cell": {"a": 7.922, "b": 6.885, "c": 5.69}, "sites": [["Sr", "2a", 0, 0.1437, 0], ["Sr", "4b", 0.2433, 0.3255, 0.4989], ["W", "2a", 0, 0.821, 0.4662], ["N", "2a", 0, 0.0878, 0.5459], ["N", "2a", 0, 0.8161, 0.142], ["N", "4b", 0.2023, 0.692, 0.5525]], "relaxed_in": "r²SCAN", "before_relaxation": {"source": "a calculated one from the Open Quantum Materials Database", "space_group": "Pmn2_1", "cell": {"a": 7.889, "b": 6.852, "c": 5.748}, "sites": [["Sr", "2a", 0, 0.1439, 0], ["Sr", "4b", 0.2438, 0.3259, 0.4989], ["W", "2a", 0, 0.8213, 0.4712], ["N", "2a", 0, 0.0907, 0.5534], ["N", "2a", 0, 0.816, 0.1469], ["N", "4b", 0.2042, 0.6912, 0.5598]]}}, "notes_on_the_results": {"notes": ["A learned potential took the relaxation's first steps, and DFT finished it. Its relaxation looked for no distortion of lower symmetry, except any that an order of spins or orbitals brings. A separate calculation of its harmonic phonons, in the same method, gave an imaginary mode. That may mean that the crystal would distort at 0 K. These values are for the structure as given.", "Through its 5 N, each Sr shares edges with 4 Sr and 1 W, and corners with 6 Sr (Sr–N–Sr 99 to 164°) and 3 W. Through its 4 N, W shares edges with 3 Sr, and corners with 9 Sr.", "The crystal lies 49 meV per atom above another structure of this formula, one built by analogy with a form of Sr₃MoN₄, in space group C2/c. That structure has a formation energy of −1.183 eV per atom and 18.9 Å³ per atom, and is listed with 48 atoms in its primitive cell. On its own mesh of k-points, that structure's gap is 2.4 eV in r²SCAN.", "The relaxed crystal is itself among the listed phases, one from OQMD.", "No moments survive from a start with parallel spins.", "The band gap is indirect, from the zone-boundary point k = (0, 0.5, 0) to Γ. The least direct gap lies at Γ. Here k is in the reciprocal axes of the conventional cell."]}, "run_times": {"relaxation_and_ground_state": ["The learned potential PET-MAD, first guess at the structure, which DFT may not use (16 atoms): 11 s on 4 vCPUs (AMD EPYC).", "r²SCAN single point, 3 runs (16 atoms): from 9 s (24 k-points) to 24 s (120 k-points) on 4 vCPUs, summing to 46 s.", "r²SCAN relaxation (16 atoms, 36 k-points, 6 steps): 27 s on 4 vCPUs (Intel Xeon 6975P-C).", "r²SCAN single point with band energies, 3 runs (16 atoms, 36 k-points): from 10 s (bands at 8 k-points) to 58 s (bands at 72 k-points) on 4 vCPUs (Intel Xeon), summing to 86 s.", "r²SCAN+SOC single point with band energies (16 atoms, 24 k-points, bands at 14 k-points): 81 s on 4 vCPUs (Intel Xeon Platinum 8259CL).", "Together these used 17 vCPU-minutes."]}}